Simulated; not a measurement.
{"formula": "CaCO3", "space_group": "P-1", "property": "dielectric response", "method": {"name": "r²SCAN perturbation theory, at 0 K", "program": "dft", "known_error": "In our tests against measurements, in r²SCAN, electronic permittivities of main-group and closed-shell compounds were typically 4% too high (65 crystals), and static ones under 20 were 4% off (85, mostly measured at room temperature)."}, "notes": ["The indices and the reflectance, at normal incidence, hold well below the gap and above the vibrations, and the polarisability is by Clausius and Mossotti's relation. A single permittivity is a mean over directions, and the single index and the reflectance follow from the mean electronic permittivity. The principal indices are listed lowest first, and the birefringence is their spread.", "Tensors have x along a and y in the plane of a and b, and a Born tensor is that of the atom at its site's listed position, with a row for each direction of the field. An element's sites are numbered in the structure's order.", "The listed frequencies are harmonic, at Γ and transverse, with each degenerate set given once. Stability away from Γ wasn't calculated.", "The remaining notes are on the crystal's structure and ground state.", "The gap in r²SCAN is typically 20 to 30% too narrow, by our tests."], "structure": {"cell": {"a": 3.838, "b": 5.016, "c": 6.528, "alpha": 95.61, "beta": 106.39, "gamma": 90.37}, "sites": [["Ca", "2i", 0.1021, 0.3148, 0.2566], ["C", "2i", 0.4937, 0.198, 0.7489], ["O", "2i", 0.2033, 0.7334, 0.1098], ["O", "2i", 0.3176, 0.3827, 0.6415], ["O", "2i", 0.3809, 0.9534, 0.7098]], "relaxed_in": "r²SCAN", "starting_structure": "a calculated one from the Materials Project"}, "values": {"static_permittivity": 7.74, "electronic_permittivity": 2.68, "ionic_permittivity": 5.06, "refractive_index": 1.64, "principal_refractive_indices": [1.512, 1.689, 1.704], "birefringence": 0.192, "reflectance_below_the_gap": 0.058, "electronic_polarisability_Å3_per_formula_unit": 5.14, "static_permittivity_tensor": [[7.06, 0.22, 0.3], [0.22, 9.06, 0.66], [0.3, 0.66, 7.09]], "electronic_permittivity_tensor": [[2.57, 0.04, 0.28], [0.04, 2.9, -0.04], [0.28, -0.04, 2.57]], "born_charges_e": [{"site": "Ca", "mean": 2.49, "tensor": [[2.45, 0.05, 0.13], [0.03, 2.58, -0.06], [0.09, -0.01, 2.44]]}, {"site": "C", "mean": 2.25, "tensor": [[1.66, 0.16, 1.36], [0.21, 3.27, -0.13], [1.4, -0.22, 1.82]]}, {"site": "O1", "mean": -1.56, "tensor": [[-1.51, -0.27, -0.83], [-0.27, -1.33, -0.09], [-0.85, -0.13, -1.83]]}, {"site": "O2", "mean": -1.62, "tensor": [[-1.32, 0.44, -0.46], [0.41, -2.02, 0.48], [-0.42, 0.53, -1.52]]}, {"site": "O3", "mean": -1.56, "tensor": [[-1.29, -0.38, -0.21], [-0.38, -2.5, -0.2], [-0.21, -0.17, -0.9]]}], "infrared_active_frequencies_cm-1": [113, 191, 227, 261, 286, 302, 690, 716, 856, 1104, 1394, 1481], "permittivity_that_each_adds": [0.89, 0.72, 1.32, 0.69, 0.38, 0.63, 0.0, 0.01, 0.03, 0.0, 0.2, 0.19], "other_optical_frequencies_cm-1": [104, 113, 144, 173, 196, 245, 267, 288, 298, 698, 715, 862, 1110, 1441, 1487], "highest_polar_longitudinal_frequency_cm-1": 1622}, "measured": ["Measured on CaCO3 (R-3c): electronic permittivity 2.17 (along c, infrared reflectance).", "Measured on CaCO3 (calcite, R-3c): electronic permittivity 2.182 (along c, extrapolated from visible refractive index, refractive index dispersion).", "Measured on CaCO3 (Pnma): highest zone-centre phonon 1575 cm⁻¹ (298 K, Raman spectroscopy).", "Measured on CaCO3 (calcite): refractive index 1.658 (at 589 nm, one index of a birefringent crystal).", "Measured on CaCO3 (calcite, R-3c): size of the birefringence 0.1721 (single crystal).", "Measured on CaCO3 (calcite, R-3c): size of the birefringence 0.172 (optically negative).", "Measured on CaCO3 (calcite, R-3c): size of the birefringence 0.17 (at 589 nm).", "Measured on CaCO3 (calcite, R-3c): static permittivity 8.", "Measured on CaCO3 (calcite, R-3c): static permittivity 8 (typical rounded value, at MHz to GHz).", "Measured on CaCO3 (calcite, R-3c): static permittivity 8 (300 K)."], "ground_state": {"method": "r²SCAN", "program": "dft", "energy_above_hull_meV_per_atom": 7, "magnetic_order": "none"}, "notes_on_the_results": {"notes": ["Of the 5.06 that the ions add to the mean permittivity, 1.32 comes from the vibration at 227 cm⁻¹ (kinetic energy 53% O and 43% Ca), 0.89 from that at 113 cm⁻¹ (83% O and 15% Ca) and 0.72 from that at 191 cm⁻¹ (75% O and 23% Ca). The polar vibrations' mean frequency, weighted by what each adds and taken over inverse squares, is 192 cm⁻¹.", "The lowest optical vibration's kinetic energy is 45% O and 45% Ca, and the highest one's 73% C and 27% O.", "The structure's symmetry forbids piezoelectricity.", "The remaining notes are on the crystal's structure and ground state.", "The crystal lies 7 meV per atom above another structure of this formula, a measured one (COD 9000965) in space group R-3c."]}, "run_times": {"this_property": ["r²SCAN DFPT Γ-point phonons, permittivity and Born charges with their ground state (10 atoms, 84 k-points, further k-points of its own for the field's response): 16 s on 16 vCPUs (AMD EPYC)."]}}